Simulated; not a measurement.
{"material": "InBi on β-Ga₂O₃(001)", "family": "contacts to zinc oxide and gallium oxide", "design": {"semiconductor": "beta-Ga2O3", "face": "(001)", "contact": "InBi"}, "name": "InBi on β-Ga₂O₃(001)", "semiconductor": "beta-Ga2O3", "semiconductor_face": "(001)", "contact": "InBi", "contact_structure": "relaxed from COD 9008957", "contact_space_group": "P4/nmm", "spin": "none, so any magnetic order is left out", "terminating_element": null, "segregated_element": null, "method": "Periodic cells of alternating semiconductor and contact, each with two interfaces and its own orientation of the contact, which takes the strain. The learned potential PET-MAD chose each cell's endings and arrangement. The DFT code then relaxed all but the semiconductor's middle in r²SCAN (PAW, 480 eV). That build's own runs of the bulk crystals set its energies and levels against tables of the crystals' lattices, energies of formation and HSE06 band edges. Those tables and the comparison with measurements were made beforehand, with older builds of the DFT code. The potential searched cell 1 twice, on slabs with 6 and with 12 Å of the contact, and the first structure was kept unless the second was over 0.02 J/m² lower by that potential. A barrier joins r²SCAN's Fermi level to the bulk's HSE06 band edges through the electrostatic potential in that middle. It and the interface energy are means of the cell's two interfaces. The interface energy is against the bulk semiconductor and the strained contact, whose strain energy is the learned potential's, at the chemical potentials given, which are in the middle of any range that is left free, and against the pure element for any added atoms. That with no reservoir has each cell at the potentials that favour it least, of those that the two crystals allow. A relaxation has settled once its forces are under 0.12 eV/Å and the next step promises under 0.03 eV, or once they are under 0.35 eV/Å and two steps have gained under 0.03 eV.", "check_against_measurements": {"summary": "This method failed its comparison with measurements on such contacts. Against published electron barriers of 28 contacts on ZnO and β-Ga₂O₃, it was 0.57 eV off (root mean square), and 0.28 eV too low on average. The difference between two contacts was 0.75 eV off, which is worse than the 0.25 eV of predicting none, as it makes barriers vary with the metal far more than measured ones do. Compounds and interface energies are unchecked. That comparison came before the search was made to favour stoichiometric faces, and a rerun of most of its cases was still worse than predicting none. The calculated gaps of ZnO and β-Ga₂O₃ are only 2.50 and 4.19 eV, against a measured 3.35 (as quoted in Allen's thesis, University of Canterbury, 2008) and 4.88 (as quoted by Mock et al., Physical Review B 96, 245205, 2017), so hole barriers are probably too low. So these values are this method's, and aren't known to be a real contact's.", "properties": {}}, "notes": ["every interface is clean and at 0 K; the search lets the outer 3 to 4 Å of each crystal mix, which for a reactive metal can take up most or all of the contact, as that may be only 11 Å thick", "the search is short and can miss the lowest arrangement, and the barriers have no image lowering or band bending", "the k-mesh is shifted to leave out the zone's centre, so states at a band's very edge aren't sampled; a negative barrier means that the Fermi level lies in the band, and its size is rough", "in choosing the cells, any more or less O than a stoichiometric face has was priced at whichever end of the semiconductor's range of chemical potentials favours it least"], "caution": "Some of these results are doubtful; see the notes after them.", "electron_barrier_eV": 1.32, "hole_barrier_eV": 2.86, "hse06_band_gap_eV": 4.19, "interface_energy_J_per_m2": 1.14, "interface_energy_with_no_reservoir_J_per_m2": 1.15, "values_are": "means over the cells", "cells_without_a_result": 0, "barrier_standard_error_eV": 0.19, "barrier_standard_error_is": "from the 0.27 eV by which such a contact's cells usually scatter", "chemical_potentials_against_the_elements_eV": {"Ga": -2.61, "O": -1.74, "In": -0.03, "Bi": -0.03}, "cells": [{"contact_face": "(101)", "contact_strains_percent": [6.3, -0.3], "area_angstrom2": 74.5, "formula": "Bi16Ga64In14O96", "electron_barrier_eV": 1.4, "hole_barrier_eV": 2.79, "interface_energy_J_per_m2": 1.1, "k_mesh": [4, 4, 1], "largest_force_eV_per_angstrom": 0.088, "relaxation_settled": true, "thickest_mixed_layer_angstrom": 0.0, "contact_atoms": 30, "contact_atoms_over_3.6_angstrom_from_the_semiconductors": 16, "structure_from_the_learned_potential": {"lattice_angstrom": [[4.557, 6.128, 0.0], [-7.596, 6.128, 0.0], [-2.289, 4.225, 36.202]], "species": ["In", "In", "Bi", "Bi", "Bi", "In", "In", "In", "Bi", "O", "O", "O", "O", "Ga", "Ga", "Ga", "Ga", "O", "O", "O", "O", "Ga", "Ga", "Ga", "Ga", "O", "O", "O", "O", "O", "O", "O", "O", "Ga", "Ga", "Ga", "Ga", "O", "O", "O", "O", "Ga", "Ga", "Ga", "Ga", "O", "O", "O", "O", "O", "O", "O", "O", "Ga", "Ga", "Ga", "Ga", "O", "O", "O", "O", "Ga", "Ga", "Ga", "Ga", "O", "O", "O", "O", "O", "O", "O", "O", "Ga", "Ga", "Ga", "Ga", "O", "O", "O", "O", "Ga", "Ga", "Ga", "Ga", "O", "O", "O", "O", "O", "O", "O", "O", "Ga", "Ga", "Ga", "Ga", "O", "O", "O", "O", "Ga", "Ga", "Ga", "Ga", "O", "O", "O", "O", "O", "O", "O", "O", "Ga", "Ga", "Ga", "Ga", "O", "O", "O", "O", "Ga", "Ga", "Ga", "Ga", "O", "O", "O", "O", "O", "O", "O", "O", "Ga", "Ga", "Ga", "Ga", "O", "O", "O", "O", "Ga", "Ga", "Ga", "Ga", "O", "O", "O", "O", "O", "O", "O", "O", "Ga", "Ga", "Ga", "Ga", "O", "O", "O", "O", "Ga", "Ga", "Ga", "Ga", "O", "O", "O", "O", "Bi", "In", "In", "In", "Bi", "Bi", "Bi", "In", "In", "Bi", "Bi", "Bi", "Bi", "In", "In", "In", "In", "Bi", "Bi", "Bi", "Bi"], "cartesian_positions_angstrom": [[3.25, 6.316, -15.634], [-0.723, 9.506, -15.552], [-1.549, 3.726, -12.926], [1.501, 3.767, -12.936], [-2.915, 6.623, -12.782], [3.073, 6.696, -12.741], [-6.02, 6.843, -12.693], [0.132, 6.918, -12.653], [-1.527, 9.882, -12.571], [3.054, 6.242, -10.701], [-3.038, 6.239, -10.665], [-0.007, 6.236, -10.653], [-6.063, 6.319, -10.648], [-1.526, 3.403, -10.227], [1.505, 3.414, -10.221], [-0.046, 9.491, -10.13], [-2.999, 9.494, -10.1], [1.489, 8.502, -9.99], [-4.535, 8.527, -9.994], [-0.01, 2.394, -9.865], [-1.526, 8.447, -9.743], [1.522, 6.576, -9.526], [0.001, 0.49, -9.52], [-4.564, 6.607, -9.496], [-1.506, 6.536, -9.484], [-4.566, 4.692, -8.839], [1.531, 4.685, -8.841], [-1.535, 4.669, -8.834], [-3.027, 10.837, -8.836], [3.034, 6.757, -8.128], [-3.057, 6.74, -8.108], [-6.069, 6.76, -8.094], [0.008, 6.73, -8.089], [3.033, 4.856, -7.422], [-3.041, 4.84, -7.414], [0.004, 4.842, -7.413], [-1.52, 10.993, -7.4], [-4.547, 9.066, -7.148], [-3.048, 2.927, -7.142], [-0.001, 2.942, -7.101], [-1.522, 9.079, -7.08], [-1.522, 1.953, -6.802], [-0.007, 8.072, -6.79], [-3.037, 8.074, -6.792], [-6.072, 8.093, -6.79], [-3.046, 11.348, -6.268], [-4.554, 5.21, -6.265], [1.524, 5.205, -6.267], [-1.523, 5.205, -6.269], [0.0, 7.604, -5.026], [-1.522, 1.484, -5.035], [-3.04, 7.605, -5.029], [-6.074, 7.612, -5.029], [-3.038, 10.878, -4.484], [-4.557, 4.751, -4.484], [1.519, 4.751, -4.484], [-1.519, 4.751, -4.484], [-0.0, 3.757, -4.196], [-4.557, 9.885, -4.196], [-3.038, 3.757, -4.196], [-1.519, 9.885, -4.196], [-0.0, 1.848, -3.866], [-4.557, 7.976, -3.866], [1.519, 7.976, -3.866], [-1.519, 7.976, -3.866], [-3.038, 12.213, -3.178], [-4.557, 6.085, -3.178], [1.519, 6.085, -3.178], [-1.519, 6.085, -3.178], [-0.0, 8.141, -2.462], [-1.519, 2.013, -2.462], [-3.038, 8.141, -2.462], [-6.076, 8.141, -2.462], [0.0, 6.251, -1.775], [3.038, 6.251, -1.775], [-3.038, 6.251, -1.775], [-6.076, 6.251, -1.775], [0.0, 4.341, -1.445], [3.038, 4.341, -1.445], [-3.038, 4.341, -1.445], [-1.519, 10.469, -1.445], [0.0, 9.476, -1.156], [-1.519, 3.348, -1.156], [-3.038, 9.476, -1.156], [1.519, 3.348, -1.156], [-0.0, 0.476, -0.616], [-4.557, 6.604, -0.616], [1.519, 6.604, -0.616], [-1.519, 6.604, -0.616], [0.0, 9.008, 0.616], [-1.519, 2.88, 0.616], [-3.038, 9.008, 0.616], [1.519, 2.88, 0.616], [-0.0, 0.008, 1.156], [-4.557, 6.136, 1.156], [1.519, 6.136, 1.156], [-1.519, 6.136, 1.156], [0.0, 5.143, 1.445], [3.038, 5.143, 1.445], [-3.038, 5.143, 1.445], [-6.076, 5.143, 1.445], [0.0, 3.233, 1.775], [-4.557, 9.361, 1.775], [-3.038, 3.233, 1.775], [-1.519, 9.361, 1.775], [0.0, 1.343, 2.462], [-4.557, 7.471, 2.462], [1.519, 7.471, 2.462], [-1.519, 7.471, 2.462], [0.0, 9.527, 3.178], [-1.519, 3.399, 3.178], [-3.038, 9.527, 3.178], [1.519, 3.399, 3.178], [0.0, 7.636, 3.866], [-1.519, 1.509, 3.866], [-3.038, 7.636, 3.866], [-6.076, 7.636, 3.866], [0.0, 5.727, 4.196], [3.038, 5.727, 4.196], [-3.038, 5.727, 4.196], [-6.076, 5.727, 4.196], [-4.557, 4.734, 4.484], [-1.519, 4.734, 4.484], [-3.038, 10.861, 4.484], [1.519, 4.734, 4.484], [-0.004, 1.884, 5.027], [-4.555, 8.016, 5.027], [1.523, 7.994, 5.034], [-1.52, 7.998, 5.036], [-4.553, 4.247, 6.262], [-1.529, 4.283, 6.265], [-3.034, 10.396, 6.265], [1.52, 4.294, 6.274], [1.526, 7.526, 6.797], [-1.524, 7.524, 6.801], [0.009, 1.41, 6.79], [-4.559, 7.544, 6.792], [-6.072, 6.526, 7.033], [0.002, 6.549, 7.125], [-3.049, 6.545, 7.133], [3.052, 6.552, 7.16], [-1.513, 10.75, 7.401], [-0.013, 4.645, 7.407], [3.049, 4.636, 7.409], [-3.043, 4.626, 7.417], [-0.024, 2.761, 8.084], [-4.534, 8.888, 8.097], [-3.031, 2.72, 8.117], [-1.521, 8.847, 8.128], [-4.576, 4.776, 8.821], [-1.525, 4.804, 8.833], [-3.026, 10.914, 8.846], [1.528, 4.811, 8.849], [1.503, 2.947, 9.481], [-3.035, 9.01, 9.524], [-1.524, 2.905, 9.506], [-0.011, 9.007, 9.529], [-6.068, 7.185, 9.623], [0.009, 7.095, 9.941], [-3.065, 7.09, 9.946], [3.077, 7.099, 10.04], [-4.614, 6.124, 10.1], [-7.509, 6.128, 10.122], [-1.527, 6.067, 10.209], [1.535, 6.088, 10.212], [-3.042, 3.257, 10.646], [-0.008, 3.213, 10.676], [-4.569, 9.362, 10.687], [-1.536, 9.303, 10.726], [-5.996, 5.77, 12.478], [-0.143, 2.315, 12.588], [-1.477, 8.63, 12.731], [-3.161, 2.984, 12.716], [-4.658, 8.726, 12.758], [-1.615, 5.662, 12.902], [1.415, 5.408, 12.9], [2.768, 7.328, 14.946], [-1.924, 9.55, 15.511], [-0.26, 4.206, 16.055], [-4.14, 7.364, 16.047], [1.022, 9.096, 16.652], [-2.753, 12.096, 16.8], [-1.196, 6.877, 16.983], [-5.053, 10.093, 17.103], [-0.613, 4.02, 18.969], [-4.399, 7.152, 19.038], [1.692, 7.905, 19.424], [-2.018, 11.094, 19.729], [-1.537, 6.694, 19.985], [-5.411, 9.765, 20.161]]}, "structure_relaxed_in_r2scan": {"lattice_angstrom": [[4.557, 6.128, 0.0], [-7.596, 6.128, 0.0], [-2.03, 4.177, 36.299]], "species": ["In", "In", "Bi", "Bi", "Bi", "In", "In", "In", "Bi", "O", "O", "O", "O", "Ga", "Ga", "Ga", "Ga", "O", "O", "O", "O", "Ga", "Ga", "Ga", "Ga", "O", "O", "O", "O", "O", "O", "O", "O", "Ga", "Ga", "Ga", "Ga", "O", "O", "O", "O", "Ga", "Ga", "Ga", "Ga", "O", "O", "O", "O", "O", "O", "O", "O", "Ga", "Ga", "Ga", "Ga", "O", "O", "O", "O", "Ga", "Ga", "Ga", "Ga", "O", "O", "O", "O", "O", "O", "O", "O", "Ga", "Ga", "Ga", "Ga", "O", "O", "O", "O", "Ga", "Ga", "Ga", "Ga", "O", "O", "O", "O", "O", "O", "O", "O", "Ga", "Ga", "Ga", "Ga", "O", "O", "O", "O", "Ga", "Ga", "Ga", "Ga", "O", "O", "O", "O", "O", "O", "O", "O", "Ga", "Ga", "Ga", "Ga", "O", "O", "O", "O", "Ga", "Ga", "Ga", "Ga", "O", "O", "O", "O", "O", "O", "O", "O", "Ga", "Ga", "Ga", "Ga", "O", "O", "O", "O", "Ga", "Ga", "Ga", "Ga", "O", "O", "O", "O", "O", "O", "O", "O", "Ga", "Ga", "Ga", "Ga", "O", "O", "O", "O", "Ga", "Ga", "Ga", "Ga", "O", "O", "O", "O", "Bi", "In", "In", "In", "Bi", "Bi", "Bi", "In", "In", "Bi", "Bi", "Bi", "Bi", "In", "In", "In", "In", "Bi", "Bi", "Bi", "Bi"], "cartesian_positions_angstrom": [[3.205, 6.26, -15.679], [-0.774, 9.432, -15.596], [-1.656, 3.647, -12.932], [1.442, 3.694, -12.935], [-2.841, 6.519, -12.774], [3.066, 6.513, -12.75], [-5.951, 6.815, -12.693], [0.148, 7.041, -12.682], [-1.537, 9.936, -12.561], [3.067, 6.259, -10.674], [-3.022, 6.255, -10.646], [0.008, 6.287, -10.675], [-6.057, 6.353, -10.63], [-1.532, 3.401, -10.219], [1.505, 3.412, -10.22], [-0.047, 9.502, -10.148], [-2.997, 9.502, -10.119], [1.484, 8.514, -9.918], [-4.532, 8.535, -9.945], [-0.014, 2.408, -9.823], [-1.525, 8.457, -9.734], [1.524, 6.586, -9.531], [0.01, 0.503, -9.509], [-4.554, 6.621, -9.487], [-1.485, 6.553, -9.49], [-4.562, 4.7, -8.829], [1.529, 4.695, -8.831], [-1.521, 4.683, -8.823], [-3.022, 10.843, -8.826], [3.034, 6.764, -8.112], [-3.054, 6.749, -8.092], [-6.066, 6.769, -8.076], [0.01, 6.74, -8.081], [3.036, 4.87, -7.43], [-3.037, 4.856, -7.421], [0.006, 4.854, -7.421], [-1.518, 11.004, -7.409], [-4.548, 9.084, -7.115], [-3.042, 2.947, -7.106], [0.0, 2.957, -7.07], [-1.518, 9.091, -7.062], [-1.52, 1.963, -6.803], [-0.003, 8.086, -6.796], [-3.035, 8.09, -6.796], [-6.071, 8.107, -6.79], [-3.044, 11.348, -6.258], [-4.553, 5.211, -6.256], [1.525, 5.208, -6.258], [-1.521, 5.211, -6.258], [0.001, 7.621, -5.02], [-1.52, 1.497, -5.025], [-3.039, 7.623, -5.022], [-6.073, 7.627, -5.019], [-3.038, 10.878, -4.484], [-4.557, 4.751, -4.484], [1.519, 4.751, -4.484], [-1.519, 4.751, -4.484], [0.0, 3.757, -4.196], [-4.557, 9.885, -4.196], [-3.038, 3.757, -4.196], [-1.519, 9.885, -4.196], [0.0, 1.848, -3.866], [-4.557, 7.976, -3.866], [1.519, 7.976, -3.866], [-1.519, 7.976, -3.866], [-3.038, 12.213, -3.178], [-4.557, 6.085, -3.178], [1.519, 6.085, -3.178], [-1.519, 6.085, -3.178], [0.0, 8.141, -2.462], [-1.519, 2.013, -2.462], [-3.038, 8.141, -2.462], [-6.076, 8.141, -2.462], [0.0, 6.251, -1.775], [3.038, 6.251, -1.775], [-3.038, 6.251, -1.775], [-6.076, 6.251, -1.775], [0.0, 4.341, -1.445], [3.038, 4.341, -1.445], [-3.038, 4.341, -1.445], [-1.519, 10.469, -1.445], [0.0, 9.476, -1.156], [-1.519, 3.348, -1.156], [-3.038, 9.476, -1.156], [1.519, 3.348, -1.156], [0.0, 0.476, -0.616], [-4.557, 6.604, -0.616], [1.519, 6.604, -0.616], [-1.519, 6.604, -0.616], [0.0, 9.008, 0.616], [-1.519, 2.88, 0.616], [-3.038, 9.008, 0.616], [1.519, 2.88, 0.616], [0.0, 0.008, 1.156], [-4.557, 6.136, 1.156], [1.519, 6.136, 1.156], [-1.519, 6.136, 1.156], [0.0, 5.143, 1.445], [3.038, 5.143, 1.445], [-3.038, 5.143, 1.445], [-6.076, 5.143, 1.445], [0.0, 3.233, 1.775], [-4.557, 9.361, 1.775], [-3.038, 3.233, 1.775], [-1.519, 9.361, 1.775], [0.0, 1.343, 2.462], [-4.557, 7.471, 2.462], [1.519, 7.471, 2.462], [-1.519, 7.471, 2.462], [0.0, 9.527, 3.178], [-1.519, 3.399, 3.178], [-3.038, 9.527, 3.178], [1.519, 3.399, 3.178], [0.0, 7.636, 3.866], [-1.519, 1.509, 3.866], [-3.038, 7.636, 3.866], [-6.076, 7.636, 3.866], [0.0, 5.727, 4.196], [3.038, 5.727, 4.196], [-3.038, 5.727, 4.196], [-6.076, 5.727, 4.196], [-4.557, 4.734, 4.484], [-1.519, 4.734, 4.484], [-3.038, 10.861, 4.484], [1.519, 4.734, 4.484], [-0.004, 1.867, 5.02], [-4.556, 7.998, 5.019], [1.522, 7.982, 5.026], [-1.521, 7.985, 5.025], [-4.552, 4.253, 6.256], [-1.53, 4.285, 6.258], [-3.036, 10.398, 6.256], [1.518, 4.289, 6.264], [1.523, 7.52, 6.801], [-1.526, 7.514, 6.798], [0.006, 1.401, 6.795], [-4.562, 7.531, 6.795], [-6.076, 6.519, 7.027], [-0.0, 6.54, 7.094], [-3.05, 6.536, 7.11], [3.047, 6.544, 7.135], [-1.514, 10.741, 7.411], [-0.014, 4.642, 7.418], [3.046, 4.629, 7.417], [-3.043, 4.622, 7.431], [-0.028, 2.756, 8.073], [-4.536, 8.88, 8.08], [-3.031, 2.718, 8.107], [-1.521, 8.839, 8.108], [-4.575, 4.774, 8.815], [-1.527, 4.808, 8.827], [-3.026, 10.911, 8.83], [1.524, 4.807, 8.833], [1.493, 2.938, 9.47], [-3.032, 8.998, 9.502], [-1.53, 2.904, 9.505], [-0.004, 8.992, 9.527], [-6.074, 7.185, 9.634], [0.018, 7.077, 9.894], [-3.073, 7.087, 9.927], [3.08, 7.098, 10.014], [-4.625, 6.118, 10.123], [-7.509, 6.113, 10.144], [-1.527, 6.079, 10.224], [1.541, 6.079, 10.229], [-3.044, 3.226, 10.645], [-0.014, 3.212, 10.663], [-4.57, 9.358, 10.65], [-1.534, 9.273, 10.687], [-6.013, 5.845, 12.538], [-0.293, 2.356, 12.573], [-1.475, 8.827, 12.757], [-3.21, 3.341, 12.746], [-4.67, 8.796, 12.729], [-1.533, 5.826, 12.961], [1.503, 5.433, 12.946], [2.727, 7.35, 15.086], [-2.152, 9.492, 15.576], [-0.19, 4.045, 16.023], [-4.111, 7.168, 15.928], [0.808, 9.027, 16.677], [-2.907, 12.039, 16.874], [-1.219, 6.713, 16.932], [-5.074, 9.977, 17.146], [-0.566, 3.979, 18.955], [-4.394, 7.076, 18.949], [1.916, 7.819, 19.39], [-1.751, 10.956, 19.936], [-1.584, 6.716, 19.956], [-5.412, 9.746, 20.173]]}}, {"contact_face": "(101)", "contact_strains_percent": [6.3, -0.3], "area_angstrom2": 74.5, "formula": "Bi16Ga64In18O96", "electron_barrier_eV": 1.24, "hole_barrier_eV": 2.94, "interface_energy_J_per_m2": 1.18, "rough_electron_barriers_at_the_semiconductors_upper_and_lower_faces_from_the_field_in_its_middle_eV": [1.13, 1.36], "k_mesh": [4, 4, 1], "largest_force_eV_per_angstrom": 0.117, "relaxation_settled": true, "thickest_mixed_layer_angstrom": 0.0, "contact_atoms": 34, "contact_atoms_over_3.6_angstrom_from_the_semiconductors": 21, "structure_from_the_learned_potential": {"lattice_angstrom": [[4.557, 6.128, 0.0], [-7.596, 6.128, 0.0], [4.221, 1.883, 37.74]], "species": ["Bi", "Bi", "In", "In", "Bi", "In", "In", "In", "Bi", "Bi", "O", "O", "O", "O", "Ga", "Ga", "Ga", "Ga", "O", "O", "O", "O", "Ga", "Ga", "Ga", "Ga", "O", "O", "O", "O", "O", "O", "O", "O", "Ga", "Ga", "Ga", "Ga", "O", "O", "O", "O", "Ga", "Ga", "Ga", "Ga", "O", "O", "O", "O", "O", "O", "O", "O", "Ga", "Ga", "Ga", "Ga", "O", "O", "O", "O", "Ga", "Ga", "Ga", "Ga", "O", "O", "O", "O", "O", "O", "O", "O", "Ga", "Ga", "Ga", "Ga", "O", "O", "O", "O", "Ga", "Ga", "Ga", "Ga", "O", "O", "O", "O", "O", "O", "O", "O", "Ga", "Ga", "Ga", "Ga", "O", "O", "O", "O", "Ga", "Ga", "Ga", "Ga", "O", "O", "O", "O", "O", "O", "O", "O", "Ga", "Ga", "Ga", "Ga", "O", "O", "O", "O", "Ga", "Ga", "Ga", "Ga", "O", "O", "O", "O", "O", "O", "O", "O", "Ga", "Ga", "Ga", "Ga", "O", "O", "O", "O", "Ga", "Ga", "Ga", "Ga", "O", "O", "O", "O", "O", "O", "O", "O", "Ga", "Ga", "Ga", "Ga", "O", "O", "O", "O", "Ga", "Ga", "Ga", "Ga", "O", "O", "O", "O", "In", "In", "In", "Bi", "In", "Bi", "In", "Bi", "In", "In", "Bi", "Bi", "In", "In", "Bi", "Bi", "Bi", "Bi", "In", "In", "In", "In", "Bi", "Bi"], "cartesian_positions_angstrom": [[-5.724, 6.009, -15.462], [-1.846, 2.974, -15.565], [-0.007, 5.439, -15.175], [-3.98, 8.478, -15.029], [-0.575, 9.925, -12.801], [3.054, 7.026, -12.734], [0.139, 7.029, -12.663], [-6.222, 7.397, -12.546], [-4.507, 10.05, -12.461], [-2.36, 4.963, -12.355], [-6.067, 6.299, -10.73], [-3.001, 6.247, -10.696], [0.003, 6.252, -10.696], [3.05, 6.33, -10.692], [-1.555, 3.434, -10.185], [-0.054, 9.495, -10.164], [-3.102, 9.441, -10.127], [1.573, 3.377, -10.1], [-0.001, 2.431, -10.116], [1.502, 8.51, -9.913], [-1.57, 8.479, -9.861], [-4.581, 8.42, -9.678], [-4.559, 6.519, -9.544], [0.004, 0.452, -9.538], [1.528, 6.599, -9.53], [-1.508, 6.58, -9.493], [-3.05, 10.81, -8.856], [-4.575, 4.68, -8.836], [1.53, 4.709, -8.829], [-1.502, 4.687, -8.807], [3.049, 6.765, -8.12], [-6.118, 6.733, -8.118], [0.008, 6.756, -8.113], [-3.034, 6.723, -8.099], [-1.532, 10.977, -7.414], [0.002, 4.859, -7.406], [3.042, 4.862, -7.406], [-3.036, 4.854, -7.4], [0.011, 2.934, -7.173], [-3.039, 2.945, -7.12], [-1.526, 9.066, -7.114], [-4.56, 9.081, -7.06], [-6.074, 8.066, -6.802], [-3.045, 8.07, -6.798], [-1.513, 1.962, -6.802], [-0.001, 8.085, -6.794], [-3.041, 11.347, -6.265], [-4.565, 5.211, -6.268], [1.518, 5.224, -6.265], [-1.512, 5.211, -6.259], [0.001, 7.612, -5.03], [-1.516, 1.493, -5.036], [-3.037, 7.601, -5.029], [-6.081, 7.607, -5.032], [-3.038, 10.878, -4.484], [-4.557, 4.751, -4.484], [1.519, 4.751, -4.484], [-1.519, 4.751, -4.484], [0.0, 3.757, -4.196], [-4.557, 9.885, -4.196], [-3.038, 3.757, -4.196], [-1.519, 9.885, -4.196], [0.0, 1.848, -3.866], [-4.557, 7.976, -3.866], [1.519, 7.976, -3.866], [-1.519, 7.976, -3.866], [-3.038, 12.213, -3.178], [-4.557, 6.085, -3.178], [1.519, 6.085, -3.178], [-1.519, 6.085, -3.178], [0.0, 8.141, -2.462], [-1.519, 2.013, -2.462], [-3.038, 8.141, -2.462], [-6.076, 8.141, -2.462], [0.0, 6.251, -1.775], [3.038, 6.251, -1.775], [-3.038, 6.251, -1.775], [-6.076, 6.251, -1.775], [0.0, 4.341, -1.445], [3.038, 4.341, -1.445], [-3.038, 4.341, -1.445], [-1.519, 10.469, -1.445], [0.0, 9.476, -1.156], [-1.519, 3.348, -1.156], [-3.038, 9.476, -1.156], [1.519, 3.348, -1.156], [0.0, 0.476, -0.616], [-4.557, 6.604, -0.616], [1.519, 6.604, -0.616], [-1.519, 6.604, -0.616], [0.0, 9.008, 0.616], [-1.519, 2.88, 0.616], [-3.038, 9.008, 0.616], [1.519, 2.88, 0.616], [0.0, 0.008, 1.156], [-4.557, 6.136, 1.156], [1.519, 6.136, 1.156], [-1.519, 6.136, 1.156], [0.0, 5.143, 1.445], [3.038, 5.143, 1.445], [-3.038, 5.143, 1.445], [-6.076, 5.143, 1.445], [0.0, 3.233, 1.775], [-4.557, 9.361, 1.775], [-3.038, 3.233, 1.775], [-1.519, 9.361, 1.775], [0.0, 1.343, 2.462], [-4.557, 7.471, 2.462], [1.519, 7.471, 2.462], [-1.519, 7.471, 2.462], [0.0, 9.527, 3.178], [-1.519, 3.399, 3.178], [-3.038, 9.527, 3.178], [1.519, 3.399, 3.178], [0.0, 7.636, 3.866], [-1.519, 1.509, 3.866], [-3.038, 7.636, 3.866], [-6.076, 7.636, 3.866], [0.0, 5.727, 4.196], [3.038, 5.727, 4.196], [-3.038, 5.727, 4.196], [-6.076, 5.727, 4.196], [-4.557, 4.734, 4.484], [-1.519, 4.734, 4.484], [-3.038, 10.861, 4.484], [1.519, 4.734, 4.484], [-0.001, 1.868, 5.036], [-4.558, 8.003, 5.024], [1.524, 8.011, 5.027], [-1.521, 8.012, 5.038], [-4.56, 4.281, 6.277], [-1.51, 4.279, 6.272], [-3.04, 10.416, 6.278], [1.516, 4.275, 6.258], [-4.552, 7.51, 6.776], [0.001, 1.363, 6.785], [1.523, 7.55, 6.79], [-1.522, 7.577, 6.817], [-0.001, 6.584, 7.122], [3.028, 6.55, 7.164], [-6.071, 6.525, 7.119], [-3.026, 6.548, 7.119], [0.014, 4.679, 7.393], [3.032, 4.618, 7.421], [-3.041, 4.648, 7.405], [-1.523, 10.745, 7.447], [-4.57, 8.84, 8.073], [-3.021, 2.757, 8.099], [-1.521, 8.884, 8.155], [-0.0, 2.71, 8.108], [-3.075, 10.913, 8.878], [1.491, 4.789, 8.788], [-1.467, 4.832, 8.819], [-4.538, 4.795, 8.88], [1.519, 2.791, 9.405], [-1.51, 2.929, 9.382], [-3.055, 9.052, 9.591], [0.03, 9.078, 9.624], [0.039, 7.157, 9.938], [-6.12, 7.047, 9.864], [3.029, 7.164, 10.023], [-3.016, 7.126, 9.894], [-4.55, 6.139, 10.186], [1.524, 6.094, 10.142], [-1.492, 6.132, 10.157], [-3.071, 12.19, 10.254], [-4.659, 9.276, 10.634], [-1.516, 9.354, 10.76], [-2.921, 3.317, 10.673], [-0.007, 3.162, 10.778], [1.608, 4.184, 11.998], [-1.632, 2.678, 12.226], [-1.627, 8.819, 12.817], [-4.55, 5.764, 12.903], [-3.034, 11.592, 12.889], [-1.265, 5.79, 12.946], [1.426, 7.01, 13.994], [-4.61, 8.659, 14.04], [-0.032, 2.679, 14.988], [-2.879, 5.242, 15.647], [3.672, 5.935, 15.616], [-0.1, 8.981, 15.68], [-0.41, 4.392, 17.396], [-4.228, 7.547, 16.975], [1.126, 7.044, 17.94], [-2.595, 9.954, 17.923], [0.788, 1.463, 18.487], [-2.975, 4.643, 18.996], [2.207, 4.17, 19.164], [-1.65, 7.337, 19.206], [1.289, 7.488, 21.01], [-2.475, 10.475, 20.939], [-1.582, 3.931, 21.606], [-5.326, 6.914, 21.137]]}, "structure_relaxed_in_r2scan": {"lattice_angstrom": [[4.557, 6.128, 0.0], [-7.596, 6.128, 0.0], [4.268, 1.522, 38.077]], "species": ["Bi", "Bi", "In", "In", "Bi", "In", "In", "In", "Bi", "Bi", "O", "O", "O", "O", "Ga", "Ga", "Ga", "Ga", "O", "O", "O", "O", "Ga", "Ga", "Ga", "Ga", "O", "O", "O", "O", "O", "O", "O", "O", "Ga", "Ga", "Ga", "Ga", "O", "O", "O", "O", "Ga", "Ga", "Ga", "Ga", "O", "O", "O", "O", "O", "O", "O", "O", "Ga", "Ga", "Ga", "Ga", "O", "O", "O", "O", "Ga", "Ga", "Ga", "Ga", "O", "O", "O", "O", "O", "O", "O", "O", "Ga", "Ga", "Ga", "Ga", "O", "O", "O", "O", "Ga", "Ga", "Ga", "Ga", "O", "O", "O", "O", "O", "O", "O", "O", "Ga", "Ga", "Ga", "Ga", "O", "O", "O", "O", "Ga", "Ga", "Ga", "Ga", "O", "O", "O", "O", "O", "O", "O", "O", "Ga", "Ga", "Ga", "Ga", "O", "O", "O", "O", "Ga", "Ga", "Ga", "Ga", "O", "O", "O", "O", "O", "O", "O", "O", "Ga", "Ga", "Ga", "Ga", "O", "O", "O", "O", "Ga", "Ga", "Ga", "Ga", "O", "O", "O", "O", "O", "O", "O", "O", "Ga", "Ga", "Ga", "Ga", "O", "O", "O", "O", "Ga", "Ga", "Ga", "Ga", "O", "O", "O", "O", "In", "In", "In", "Bi", "In", "Bi", "In", "Bi", "In", "In", "Bi", "Bi", "In", "In", "Bi", "Bi", "Bi", "Bi", "In", "In", "In", "In", "Bi", "Bi"], "cartesian_positions_angstrom": [[-5.656, 6.136, -15.632], [-1.891, 3.061, -15.494], [0.054, 5.357, -15.146], [-3.784, 8.501, -15.261], [-0.549, 9.979, -12.814], [3.057, 6.682, -12.743], [0.21, 7.12, -12.655], [-6.249, 7.215, -12.581], [-4.52, 9.779, -12.527], [-2.338, 5.051, -12.362], [-6.07, 6.304, -10.683], [-3.005, 6.274, -10.673], [0.006, 6.297, -10.696], [3.047, 6.329, -10.641], [-1.552, 3.447, -10.233], [-0.061, 9.515, -10.167], [-3.107, 9.45, -10.137], [1.575, 3.386, -10.122], [-0.002, 2.436, -10.095], [1.499, 8.532, -9.911], [-1.57, 8.495, -9.824], [-4.584, 8.436, -9.645], [-4.559, 6.541, -9.521], [0.002, 0.468, -9.516], [1.526, 6.619, -9.519], [-1.504, 6.599, -9.484], [-3.048, 10.813, -8.835], [-4.571, 4.691, -8.816], [1.523, 4.713, -8.823], [-1.502, 4.694, -8.813], [3.044, 6.774, -8.099], [-6.121, 6.743, -8.094], [0.009, 6.767, -8.102], [-3.032, 6.735, -8.084], [-1.532, 10.989, -7.415], [0.001, 4.866, -7.422], [3.04, 4.874, -7.414], [-3.034, 4.864, -7.412], [0.01, 2.946, -7.149], [-3.039, 2.957, -7.102], [-1.525, 9.081, -7.083], [-4.56, 9.096, -7.034], [-6.073, 8.083, -6.799], [-3.045, 8.086, -6.796], [-1.514, 1.976, -6.8], [-0.001, 8.098, -6.794], [-3.043, 11.347, -6.254], [-4.562, 5.212, -6.258], [1.515, 5.221, -6.259], [-1.511, 5.206, -6.255], [0.002, 7.624, -5.023], [-1.517, 1.508, -5.028], [-3.037, 7.616, -5.02], [-6.081, 7.622, -5.023], [-3.038, 10.878, -4.484], [-4.557, 4.751, -4.484], [1.519, 4.751, -4.484], [-1.519, 4.751, -4.484], [0.0, 3.757, -4.196], [-4.557, 9.885, -4.196], [-3.038, 3.757, -4.196], [-1.519, 9.885, -4.196], [0.0, 1.848, -3.866], [-4.557, 7.976, -3.866], [1.519, 7.976, -3.866], [-1.519, 7.976, -3.866], [-3.038, 12.213, -3.178], [-4.557, 6.085, -3.178], [1.519, 6.085, -3.178], [-1.519, 6.085, -3.178], [0.0, 8.141, -2.462], [-1.519, 2.013, -2.462], [-3.038, 8.141, -2.462], [-6.076, 8.141, -2.462], [0.0, 6.251, -1.775], [3.038, 6.251, -1.775], [-3.038, 6.251, -1.775], [-6.076, 6.251, -1.775], [0.0, 4.341, -1.445], [3.038, 4.341, -1.445], [-3.038, 4.341, -1.445], [-1.519, 10.469, -1.445], [0.0, 9.476, -1.156], [-1.519, 3.348, -1.156], [-3.038, 9.476, -1.156], [1.519, 3.348, -1.156], [0.0, 0.476, -0.616], [-4.557, 6.604, -0.616], [1.519, 6.604, -0.616], [-1.519, 6.604, -0.616], [0.0, 9.008, 0.616], [-1.519, 2.88, 0.616], [-3.038, 9.008, 0.616], [1.519, 2.88, 0.616], [0.0, 0.008, 1.156], [-4.557, 6.136, 1.156], [1.519, 6.136, 1.156], [-1.519, 6.136, 1.156], [0.0, 5.143, 1.445], [3.038, 5.143, 1.445], [-3.038, 5.143, 1.445], [-6.076, 5.143, 1.445], [0.0, 3.233, 1.775], [-4.557, 9.361, 1.775], [-3.038, 3.233, 1.775], [-1.519, 9.361, 1.775], [0.0, 1.343, 2.462], [-4.557, 7.471, 2.462], [1.519, 7.471, 2.462], [-1.519, 7.471, 2.462], [0.0, 9.527, 3.178], [-1.519, 3.399, 3.178], [-3.038, 9.527, 3.178], [1.519, 3.399, 3.178], [0.0, 7.636, 3.866], [-1.519, 1.509, 3.866], [-3.038, 7.636, 3.866], [-6.076, 7.636, 3.866], [0.0, 5.727, 4.196], [3.038, 5.727, 4.196], [-3.038, 5.727, 4.196], [-6.076, 5.727, 4.196], [-4.557, 4.734, 4.484], [-1.519, 4.734, 4.484], [-3.038, 10.861, 4.484], [1.519, 4.734, 4.484], [-0.0, 1.861, 5.024], [-4.558, 7.991, 5.016], [1.524, 8.0, 5.017], [-1.52, 7.998, 5.032], [-4.557, 4.288, 6.271], [-1.509, 4.289, 6.263], [-3.034, 10.415, 6.268], [1.518, 4.277, 6.25], [-4.552, 7.509, 6.779], [0.003, 1.371, 6.784], [1.526, 7.553, 6.79], [-1.519, 7.573, 6.824], [0.005, 6.581, 7.097], [3.032, 6.543, 7.118], [-6.072, 6.523, 7.088], [-3.025, 6.547, 7.097], [0.013, 4.678, 7.399], [3.038, 4.618, 7.417], [-3.038, 4.65, 7.42], [-1.515, 10.747, 7.454], [-4.562, 8.848, 8.063], [-3.011, 2.765, 8.08], [-1.515, 8.885, 8.151], [0.006, 2.724, 8.088], [-3.058, 10.921, 8.849], [1.502, 4.798, 8.776], [-1.464, 4.847, 8.812], [-4.538, 4.799, 8.871], [1.527, 2.806, 9.401], [-1.506, 2.942, 9.38], [-3.05, 9.048, 9.573], [0.032, 9.082, 9.635], [0.042, 7.166, 9.915], [-6.085, 7.063, 9.808], [3.041, 7.168, 9.92], [-3.006, 7.13, 9.873], [-4.532, 6.142, 10.21], [1.537, 6.119, 10.128], [-1.482, 6.13, 10.204], [-3.049, 12.233, 10.201], [-4.644, 9.305, 10.626], [-1.532, 9.351, 10.766], [-2.92, 3.299, 10.654], [0.013, 3.164, 10.752], [1.616, 4.187, 11.996], [-1.629, 2.77, 12.263], [-1.826, 8.841, 12.813], [-4.587, 5.701, 12.918], [-3.08, 11.763, 12.826], [-1.292, 5.752, 12.964], [1.414, 7.12, 14.013], [-4.849, 8.572, 14.085], [0.203, 2.053, 15.867], [-3.211, 5.125, 15.856], [3.426, 5.531, 15.509], [-0.36, 8.859, 15.651], [-0.669, 4.528, 17.28], [-4.379, 7.532, 17.21], [1.127, 6.855, 17.923], [-2.574, 9.836, 18.045], [0.629, 1.869, 19.073], [-3.226, 4.792, 19.238], [2.306, 4.315, 19.466], [-1.541, 7.277, 19.391], [1.345, 7.113, 21.095], [-2.498, 10.202, 21.166], [-1.406, 3.416, 21.378], [-5.174, 6.451, 21.315]]}}], "notes_on_the_results": {"notes": ["the valence edge is the highest level on the k-mesh, without spin–orbit coupling, so the gap and the hole barrier may be a little over this method's converged values"]}, "run_times": ["structure search with the learned potential PET-MAD, 2 runs (190 to 194 atoms): 1,176 to 1,209 s each on 16 vCPUs (AMD EPYC).", "r²SCAN relaxation (194 atoms): 664 s on 16 vCPUs (Intel Xeon).", "r²SCAN single point (194 atoms): 411 s on 16 vCPUs (Intel Xeon).", "structure search with the learned potential PET-MAD (190 atoms): 988 s on 16 vCPUs (AMD EPYC).", "r²SCAN relaxation of a contact's cell (190 atoms): 278 s on 16 vCPUs (AMD EPYC).", "r²SCAN single point of a contact's cell (190 atoms): 135 s on 32 vCPUs (Intel Xeon).", "r²SCAN single point of the bulk semiconductor in the DFT code (10 atoms): 6 s on 16 vCPUs (AMD EPYC).", "r²SCAN single points of the bulk references in the DFT code, 6 runs (1 to 10 atoms): 4 to 8 s each on 8 vCPUs (AMD EPYC, Intel Xeon)."]}